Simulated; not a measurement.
{"formula": "Ba2MnMoO6", "space_group": "Fm-3m", "property": "electric field gradients and quadrupole couplings", "method": {"name": "r²SCAN+U (U = 1.7 eV on Mn and 2.7 eV on Mo)", "program": "dft", "known_error": "In our tests on 74 crystals, none a known magnet or with a U, 83 quadrupole couplings lay typically 10% from the measured ones, but small ones can be far off, and in four salts with nearly degenerate d orbitals Fe's Mössbauer splittings were mostly 1.6 to 3 times too large."}, "notes": ["The gradients are for atoms at rest. Vzz is the tensor's principal value of largest size. A coupling is the size of eQVzz/h, for the isotope's tabulated quadrupole moment Q (Stone, IAEA, INDC(NDS)-0833, 2021).", "The gradients are those of the magnetic state, whose order, uneven filling of the orbitals or slight distortion can give a site a gradient or an asymmetry that the structure's symmetry forbids. Where it makes a site's atoms differ, the largest is given. An NQR line leaves out the hyperfine field of that order, which would split it.", "The remaining notes are on the crystal's structure and ground state.", "In our tests on oxides of divalent Mn or Ni, the gap in r²SCAN with a U was mostly too narrow, by up to 1.8 eV.", "r²SCAN+U can choose the wrong magnetic order, or give one to a crystal that really has none."], "values": {"sites": {"Ba": {"Vzz_1e21_V_per_m2": 0.0}, "Mn": {"Vzz_1e21_V_per_m2": -0.014, "asymmetry": 0.0, "isotope": "55Mn", "quadrupole_coupling_size_MHz": 0.11, "highest_NQR_line_MHz": 0.033}, "Mo": {"Vzz_1e21_V_per_m2": -0.03, "asymmetry": 0.0, "isotope": "95Mo", "quadrupole_coupling_size_MHz": 0.016, "highest_NQR_line_MHz": 0.005}, "O": {"Vzz_1e21_V_per_m2": 1.96, "asymmetry": 0.0, "Vzz_axis": "along ⟨100⟩ (towards a neighbouring Mo)", "isotope": "17O", "quadrupole_coupling_size_MHz": 1.21, "highest_NQR_line_MHz": 0.363}}}, "structure": {"cell": {"a": 8.202}, "sites": [["Ba", "8c", 0.25, 0.25, 0.25], ["Mn", "4a", 0, 0, 0], ["Mo", "4b", 0.5, 0.5, 0.5], ["O", "24e", 0.2653, 0, 0]], "relaxed_in": "r²SCAN+U (U = 1.7 eV on Mn and 2.7 eV on Mo)", "starting_structure": "a measured one from the Crystallography Open Database"}, "ground_state": {"method": "r²SCAN+U", "program": "dft", "energy_above_hull_meV_per_atom": 0, "magnetic_order": "antiferromagnetic"}, "notes_on_the_results": {"notes": ["By Löwdin's projections, O's p orbital along the axis of Vzz holds 1.64 electrons, and the two across it 1.67 each on average. These counts move charge from anions to cations, so they compare only between sites with like neighbours, and to about 0.03 electron. So small an imbalance says little about the gradient."]}, "run_times": {"this_property": ["r²SCAN+U single point with electric field gradients (20 atoms, 256 k-points, spin-polarised): 17 s on 16 vCPUs (AMD EPYC).", "r²SCAN+U single point (20 atoms, 256 k-points, spin-polarised): 25 s on 16 vCPUs (AMD EPYC).", "Together these used 11 vCPU-minutes."]}}